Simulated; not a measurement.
{"formula": "TeO2", "space_group": "P4_12_12", "property": "Seebeck coefficient against doping and temperature", "of": {"carriers": "electrons"}, "method": {"name": "Boltzmann equation at a constant relaxation time, on r²SCAN's bands with spin–orbit coupling", "program": "The DFT code and BoltzTraP2 26.3.1"}, "notes": ["BoltzTraP2 interpolated the bands from 308 k-points that symmetry leaves distinct, and misses further points near the edges by about 1 meV.", "Each mass is that of one parabolic band with as many electrons and the same conductivity or Seebeck coefficient.", "The values without an axis are for grains of all orientations side by side.", "While one sign of carrier conducts, the coefficient depends on how the relaxation time changes with energy, and not on its length. The second set of values has scattering in proportion to the density of states, which in doped crystals missed measurements by more, nearly always falling short, and sometimes had the wrong sign.", "Doping only moves the Fermi level in the static crystal's bands, which is crude at 10²¹ per cm³. Phonon drag and polarons are left out, and whether the crystal can be so doped or so heated isn't calculated.", "The remaining notes are on the crystal's structure and ground state.", "The gap in r²SCAN is typically 20 to 30% too narrow, by our tests."], "caution": "Some of these results are doubtful; see the notes after them.", "values": {"net_doping_per_cm3": [1e+18, 1e+19, 1e+20, 1e+21], "seebeck_coefficient_microvolt_per_K": {"300 K": [-658, -460, -265, -96], "600 K": [-738, -540, -343, -153], "900 K": [-776, -578, -380, -184]}, "seebeck_coefficient_with_scattering_by_density_of_states_microvolt_per_K": {"300 K": [-613, -415, -222, -77], "600 K": [-704, -505, -309, -133], "900 K": [-753, -554, -357, -169]}, "seebeck_coefficient_by_axis_microvolt_per_K": {"a": {"300 K": [-646, -448, -253, -87], "600 K": [-722, -524, -327, -137], "900 K": [-756, -558, -360, -163]}, "c": {"300 K": [-683, -485, -288, -109], "600 K": [-762, -564, -366, -174], "900 K": [-800, -602, -404, -206]}}, "conductivity_over_relaxation_time_1e18_per_ohm_m_s": {"300 K": [0.017, 0.17, 1.7, 16], "600 K": [0.016, 0.16, 1.6, 16], "900 K": [0.016, 0.16, 1.6, 15]}, "conductivity_over_relaxation_time_by_axis_1e18_per_ohm_m_s": {"a": {"300 K": [0.017, 0.17, 1.7, 14], "600 K": [0.015, 0.15, 1.5, 13], "900 K": [0.013, 0.13, 1.3, 12]}, "c": {"300 K": [0.017, 0.17, 1.7, 20], "600 K": [0.02, 0.2, 2.0, 21], "900 K": [0.021, 0.21, 2.1, 22]}}, "fermi_level_above_the_conduction_band_bottom_eV": {"300 K": [-0.14, -0.08, -0.01, 0.09], "600 K": [-0.32, -0.2, -0.08, 0.07], "900 K": [-0.53, -0.35, -0.17, 0.04]}, "conductivity_mass_in_electron_masses": {"300 K": [1.7, 1.7, 1.7, 1.7], "600 K": [1.7, 1.7, 1.7, 1.8], "900 K": [1.8, 1.8, 1.8, 1.8]}, "seebeck_mass_in_electron_masses": {"300 K": [3.6, 3.6, 3.6, 3.4], "600 K": [3.3, 3.3, 3.3, 3.2], "900 K": [3.0, 3.0, 3.0, 2.8]}, "highest_power_factor_over_relaxation_time_1e10_W_per_m_K2_s": {"300 K": 17, "600 K": 38, "900 K": 52}, "doping_at_that_power_factor_per_cm3": {"300 K": 5e+20, "600 K": 9e+20, "900 K": 1e+21}, "seebeck_coefficient_at_that_power_factor_microvolt_per_K": {"300 K": -143, "600 K": -159, "900 K": -184}, "gap_of_these_bands_eV": 3.34}, "structure": {"cell": {"a": 4.845, "c": 7.704}, "sites": [["Te", "4a", 0.0299, 0.0299, 0], ["O", "8b", 0.1389, 0.262, 0.184]], "relaxed_in": "r²SCAN", "starting_structure": "a calculated one from the Materials Project"}, "ground_state": {"method": "r²SCAN", "program": "dft", "energy_above_hull_meV_per_atom": 0, "magnetic_order": "none"}, "notes_on_the_results": {"notes": ["The bands have a gap of 3.34 eV, against a gap of 3.43 eV without spin–orbit coupling.", "Within 0.3 eV of their bottom, the conduction bands have minima at a point near k = (0.24, 0.24, 0.06) (4 valleys, with one spin) and at a point near k = (0.26, 0.26, 0) (4 valleys, with one spin, 0.02 eV higher). Here k is in the reciprocal axes of the conventional cell. Valleys with a barrier of under 15 meV between them count as one. Where the coupling parts the spins, a valley that is named for a point may lie beside it.", "The highest power factor is sought among the dopings of 10¹⁷ to 10²¹ per cm³ that give the coefficient the carriers' own sign, and leave the Fermi level within 0.5 eV of the gap. At 900 K it is still rising at one of those limits.", "The remaining notes are on the crystal's structure and ground state.", "The crystal's relaxation began in space group P2_12_12_1 with 12 atoms in the primitive cell, and ended within 0.03 Å of the higher symmetry of space group P4_12_12."], "on_the_method": {"known_error": "In our only tests with gaps over 1 eV in r²SCAN, on three oxides and TiCoSb, whose gaps reach 2.2 eV, it fell short of all 14 measured coefficients, typically by a third."}}, "run_times": {"this_property": ["r²SCAN+SOC single point with band energies, 3 runs (12 atoms, 75 k-points): from 20 s (bands at 61 k-points) to 60 s (bands at 225 k-points) on 16 vCPUs (AMD EPYC), summing to 1.7 min.", "BoltzTraP2, band interpolation and Boltzmann transport (12 atoms, 20 bands, 308 irreducible k-points): 6 s on 4 vCPUs (AMD EPYC).", "BoltzTraP2, band interpolation and search for valleys (12 atoms, 20 bands, 308 irreducible k-points): 3 s on 4 vCPUs (AMD EPYC).", "Together these used 28 vCPU-minutes."]}}